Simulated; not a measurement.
{"material": "amorphous SiO₂/largely crystalline HfO₂ with an oxide layer of 75% Gd and 25% Ca", "family": "dipole layers between amorphous silica and largely crystalline hafnia", "design": {"dopant": "Gd", "codopant": "Ca", "share": 25}, "added_cations_1e14_per_cm2": {"Ca": 1.81, "Gd": 5.44}, "method": "Learned potentials made this structure. NEP89 quenched the two films, and PET-MAD relaxed them, and then, with every mass set to 25 u, melted the middle of the stack at 5000 K, held it at 3200 K for 4.5 ps, cooled it to 1400 K in 9 ps and then to 100 K, and relaxed it. r²SCAN in VASP at 420 eV (PAW, Γ point, dipole correction) then relaxed it for up to 12 steps, towards 0.12 eV/Å. Atoms tagged 0 stayed where the potentials put them, and those tagged 2 moved as one body. A threshold shift is the vacuum step of a blank, which is the same stack with a layer of HfO₂, less this stack's. The learned potential is poor for open 4f shells, so it melted Y in place of Gd, and only the DFT relaxation tells the two apart. There Gd is trivalent, with its 4f electrons held in the core, so their levels are left out of the gap. Our DFT code has no PAW file of Eu, Gd or Yb with 4f in the core, so VASP calculated these cells. The undoped ones are our DFT code's.", "check_against_measurements": "This method missed its check: for six elements, differences between mean shifts were 0.32 V off, where 0.25 was allowed and predicting no change gives 0.44. That supports a large change's direction, and not its size. The other quantities are unchecked. No measured shift was compared for Ca. Measured with Gd alone, in other stacks: about −0.35 V from a cap of unknown dose, though +0.11 V without the gate's silicon overlayer (Caraveo-Frescas et al., Applied Physics Letters, 2012).", "limits": "There is no silicon channel, gate metal or fixed charge, and the layer was put at the interface by hand. The potentials have no explicit long-range electrostatics. PET-MAD's energies favour large dipoles more than r²SCAN's do, so it probably exaggerates differences between layers. The slab's free faces can set its gap. The melt's height is fixed by an assumed volume for each oxide, which the added thickness mostly repeats.", "note": "This is one small glass. Its step scatters from glass to glass by 0.6 to 1.2 V, depending on the layer, so only the mean of many is a prediction. A state's shares are of its weight inside VASP's PAW spheres, and another division would give other shares.", "zero_of_the_shifts": "The blank only adds HfO₂ to HfO₂, which should shift nothing, yet its vacuum step lies 0.26 ± 0.05 V from that of the stack with no layer, for an unknown cause. So the zero of these shifts is unsure by about that much, and those from the blank were mostly more negative than the measured ones.", "threshold_shift_of_all_cells_V": {"mean": -0.67, "standard_error": 0.079, "cells": 127, "mean_from_the_stack_with_no_layer": -0.409}, "r2SCAN": {"vacuum_step_hafnia_less_silica_eV": -0.679, "slab_gap_eV": 4.196, "highest_filled_state_shares": {"O": 0.91, "Si": 0.0, "Hf": 0.08, "Ca": 0.0, "Gd": 0.01}, "lowest_empty_state_shares": {"O": 0.29, "Si": 0.1, "Hf": 0.11, "Ca": 0.05, "Gd": 0.46}, "threshold_shift_V": -0.929, "largest_force_left_eV_per_angstrom": 0.114, "dopants": {"Ca": {"effective_coordination_number": 4.59, "oxygen_bond_angstrom": 2.313, "share_of_its_oxygens_on_Si": 0.33, "share_of_its_oxygens_on_Hf": 0.56}, "Gd": {"effective_coordination_number": 4.93, "oxygen_bond_angstrom": 2.262, "share_of_its_oxygens_on_Si": 0.54, "share_of_its_oxygens_on_Hf": 0.5}}, "Si_O_Si_bridges": 41, "oxygens_on_one_Si": 14, "O_O_bonds": 0}, "structure_from_the_learned_potentials": {"cell_angstrom": [10.5, 10.5, 29.0], "elements": "O O O Si O Si O Si O O O Si Si O Si O Si O O Si O O O Si Si O O O Si Si O Si O Si O Si O Si O Si O O Si O Si O O O O Si O O O O O O O O O O Si O Si O Si O O O O O Si O Hf Hf O Hf O O O O O O Hf O Hf Hf O Hf O Hf O O O O O Hf Hf Hf O O Hf O Hf O O O O Hf Hf O O O Hf O O O Hf O O Hf O O O Hf O O O O O O Hf O Hf O O O Hf O O Hf O O Hf O Ca Gd Gd O O O O O O O O Gd O Gd O Ca O Gd Gd", "tags": "1110100110100011111010010000001110010101011001001011010100111100100011102221121221221211112211121112121211212121221211222122212121112122121212211111111111111111111", "positions_angstrom": [[2.57, 5.826, 9.905], [7.865, 3.063, 13.85], [4.659, 0.234, 9.817], [3.048, 6.274, 8.447], [5.774, 5.795, 9.852], [3.704, 4.766, 5.981], [3.866, 1.414, 7.492], [4.745, 1.188, 13.606], [10.299, 0.106, 12.007], [5.513, 8.206, 5.367], [6.128, 8.19, 12.613], [8.765, 9.824, 6.299], [5.03, 0.634, 8.309], [2.208, 0.648, 5.543], [3.614, 10.284, 10.97], [3.844, 1.018, 14.935], [5.634, 7.183, 8.988], [10.441, 7.817, 11.701], [8.807, 1.776, 9.756], [8.962, 6.721, 6.491], [3.949, 6.671, 13.04], [8.94, 5.704, 7.77], [10.147, 10.12, 5.455], [4.543, 8.159, 12.972], [7.987, 1.631, 8.286], [7.657, 6.452, 5.52], [0.04, 3.918, 8.928], [5.44, 9.821, 7.417], [5.764, 9.775, 5.81], [8.961, 4.293, 8.567], [3.875, 0.788, 12.225], [7.092, 8.107, 11.319], [0.825, 1.43, 9.124], [3.611, 1.467, 5.891], [2.461, 5.691, 5.378], [10.311, 7.309, 13.308], [8.666, 0.412, 7.489], [7.259, 0.009, 14.683], [1.766, 6.825, 7.625], [0.995, 10.321, 9.096], [6.324, 6.992, 7.564], [8.056, 4.427, 9.898], [6.464, 3.853, 13.564], [6.371, 1.542, 8.359], [6.106, 6.777, 5.959], [6.296, 8.332, 9.919], [8.414, 3.063, 7.637], [5.112, 5.533, 5.555], [2.225, 10.076, 10.15], [1.471, 6.856, 6.016], [7.767, 6.637, 11.289], [10.267, 9.428, 9.67], [4.819, 0.511, 5.215], [5.219, 2.765, 13.531], [8.879, 8.308, 6.896], [6.53, 4.381, 12.005], [3.632, 4.993, 7.602], [3.628, 3.132, 5.569], [0.266, 8.69, 14.023], [10.473, 2.82, 11.422], [9.86, 9.309, 11.233], [3.754, 8.749, 11.588], [1.202, 9.896, 5.961], [1.726, 8.403, 5.482], [7.013, 5.286, 10.782], [1.096, 9.805, 7.566], [4.09, 7.516, 8.645], [7.354, 10.024, 5.483], [6.197, 0.338, 13.468], [1.02, 6.224, 13.357], [10.414, 2.539, 9.862], [10.402, 6.494, 5.749], [4.083, 9.386, 23.351], [9.339, 9.381, 23.363], [5.229, 0.633, 23.785], [3.092, 9.305, 15.914], [9.263, 7.337, 19.577], [0.303, 2.381, 21.967], [2.406, 7.512, 15.864], [5.555, 5.885, 21.966], [5.225, 4.136, 23.78], [5.532, 7.561, 16.008], [4.079, 5.883, 23.351], [8.085, 2.381, 21.78], [3.162, 9.489, 19.618], [1.42, 0.633, 22.249], [6.891, 4.133, 20.194], [9.916, 9.611, 15.527], [4.062, 4.107, 19.615], [0.382, 7.792, 18.529], [0.306, 9.383, 21.968], [8.081, 5.885, 21.78], [1.698, 0.623, 20.078], [9.626, 0.752, 16.775], [4.115, 6.083, 17.81], [1.415, 7.632, 22.245], [7.814, 5.866, 19.598], [0.635, 0.595, 18.156], [6.781, 7.606, 20.148], [2.789, 0.638, 23.724], [8.138, 2.588, 19.646], [10.482, 7.628, 23.778], [3.055, 5.876, 19.472], [5.225, 7.634, 23.782], [9.207, 4.464, 19.201], [4.305, 9.444, 17.587], [8.043, 0.634, 23.742], [5.464, 7.596, 17.995], [4.08, 2.383, 23.353], [4.247, 0.811, 19.459], [2.828, 5.88, 21.762], [7.257, 0.648, 19.994], [1.416, 4.131, 22.246], [2.834, 9.394, 21.763], [6.96, 9.207, 18.092], [5.56, 9.386, 21.972], [3.059, 2.463, 19.71], [7.137, 6.305, 17.761], [2.786, 4.134, 23.719], [9.337, 2.379, 23.363], [0.3, 5.88, 21.963], [10.01, 2.103, 19.032], [8.04, 7.634, 23.736], [6.671, 4.134, 22.262], [10.482, 4.13, 23.781], [4.1, 9.082, 14.178], [2.833, 2.381, 21.762], [9.916, 9.681, 18.979], [2.786, 7.635, 23.714], [6.716, 0.864, 15.925], [8.118, 9.187, 19.682], [9.99, 7.916, 16.647], [9.334, 5.879, 23.362], [2.435, 4.456, 15.416], [8.039, 4.132, 23.736], [8.089, 9.391, 21.781], [0.404, 3.903, 18.365], [10.486, 0.63, 23.783], [1.81, 9.312, 18.132], [6.675, 0.634, 22.266], [1.658, 7.62, 20.122], [5.559, 2.383, 21.972], [6.67, 7.634, 22.263], [1.91, 2.339, 17.924], [4.159, 5.858, 15.39], [8.873, 1.675, 12.272], [8.438, 2.437, 16.033], [7.259, 2.472, 17.898], [4.152, 7.737, 19.693], [9.072, 6.623, 14.029], [8.755, 0.661, 14.309], [1.575, 4.074, 20.084], [1.202, 5.864, 18.101], [6.285, 5.03, 14.654], [7.843, 9.043, 15.079], [2.256, 6.838, 11.662], [1.369, 10.492, 15.976], [0.943, 5.84, 15.638], [8.225, 9.248, 11.424], [2.138, 2.338, 15.543], [10.211, 3.879, 16.447], [5.961, 0.609, 17.983], [7.472, 6.833, 15.546]]}, "structure_after_r2SCAN": {"cell_angstrom": [10.5, 10.5, 29.0], "elements": "O O O Si O Si O Si O O O Si Si O Si O Si O O Si O O O Si Si O O O Si Si O Si O Si O Si O Si O Si O O Si O Si O O O O Si O O O O O O O O O O Si O Si O Si O O O O O Si O Hf Hf O Hf O O O O O O Hf O Hf Hf O Hf O Hf O O O O O Hf Hf Hf O O Hf O Hf O O O O Hf Hf O O O Hf O O O Hf O O Hf O O O Hf O O O O O O Hf O Hf O O O Hf O O Hf O O Hf O Ca Gd Gd O O O O O O O O Gd O Gd O Ca O Gd Gd", "tags": "1110100110100011111010010000001110010101011001001011010100111100100011102221121221221211112211121112121211212121221211222122212121112122121212211111111111111111111", "positions_angstrom": [[2.575, 5.767, 9.88], [7.812, 3.023, 13.771], [4.641, 0.251, 9.811], [3.048, 6.274, 8.447], [5.77, 5.809, 9.843], [3.704, 4.766, 5.981], [3.866, 1.414, 7.492], [4.7, 1.18, 13.573], [10.315, 0.097, 11.987], [5.513, 8.206, 5.367], [6.139, 8.167, 12.611], [8.765, 9.824, 6.299], [5.03, 0.634, 8.309], [2.208, 0.648, 5.543], [3.598, 10.279, 10.958], [3.83, 0.999, 14.921], [5.634, 7.195, 8.988], [10.387, 7.803, 11.615], [8.821, 1.768, 9.732], [8.962, 6.721, 6.491], [3.96, 6.66, 13.005], [8.94, 5.704, 7.77], [10.147, 10.12, 5.455], [4.551, 8.149, 12.961], [7.987, 1.631, 8.286], [7.657, 6.452, 5.52], [0.04, 3.918, 8.928], [5.44, 9.821, 7.417], [5.764, 9.775, 5.81], [8.961, 4.293, 8.567], [3.802, 0.799, 12.205], [7.092, 8.118, 11.311], [0.852, 1.43, 9.128], [3.611, 1.467, 5.891], [2.461, 5.691, 5.378], [10.264, 7.232, 13.196], [8.666, 0.412, 7.489], [7.217, -0.021, 14.578], [1.766, 6.825, 7.625], [0.989, 10.316, 9.094], [6.324, 6.992, 7.564], [8.046, 4.42, 9.891], [6.418, 3.834, 13.523], [6.371, 1.542, 8.359], [6.106, 6.777, 5.959], [6.298, 8.352, 9.907], [8.414, 3.063, 7.637], [5.112, 5.533, 5.555], [2.215, 10.016, 10.136], [1.471, 6.856, 6.016], [7.774, 6.65, 11.249], [10.228, 9.456, 9.636], [4.819, 0.511, 5.215], [5.17, 2.757, 13.478], [8.879, 8.308, 6.896], [6.492, 4.398, 11.98], [3.632, 4.993, 7.602], [3.628, 3.132, 5.569], [0.242, 8.589, 13.948], [10.445, 2.816, 11.41], [9.843, 9.314, 11.205], [3.808, 8.756, 11.561], [1.202, 9.896, 5.961], [1.726, 8.403, 5.482], [7.01, 5.294, 10.77], [1.096, 9.805, 7.566], [4.09, 7.516, 8.645], [7.354, 10.024, 5.483], [6.148, 0.328, 13.37], [0.973, 6.145, 13.217], [10.433, 2.537, 9.853], [10.402, 6.494, 5.749], [3.986, 9.363, 23.236], [9.243, 9.358, 23.249], [5.133, 0.61, 23.67], [3.013, 9.271, 15.855], [9.161, 7.317, 19.444], [0.206, 2.358, 21.852], [2.358, 7.486, 15.774], [5.458, 5.862, 21.852], [5.129, 4.113, 23.666], [5.468, 7.548, 15.954], [3.982, 5.86, 23.236], [7.989, 2.358, 21.666], [3.051, 9.448, 19.521], [1.324, 0.61, 22.134], [6.802, 4.112, 20.093], [9.884, 9.592, 15.4], [3.931, 4.079, 19.491], [0.287, 7.786, 18.433], [0.209, 9.36, 21.853], [7.984, 5.862, 21.665], [1.587, 0.596, 19.981], [9.561, 0.688, 16.689], [4.029, 6.072, 17.74], [1.318, 7.609, 22.13], [7.736, 5.838, 19.521], [0.525, 0.572, 18.097], [6.689, 7.583, 20.046], [2.692, 0.615, 23.609], [8.046, 2.58, 19.554], [10.386, 7.604, 23.664], [2.953, 5.858, 19.376], [5.128, 7.61, 23.667], [9.113, 4.442, 19.108], [4.202, 9.383, 17.534], [7.947, 0.61, 23.627], [5.378, 7.57, 17.939], [3.983, 2.36, 23.238], [4.112, 0.78, 19.366], [2.732, 5.856, 21.647], [7.178, 0.625, 19.884], [1.32, 4.108, 22.131], [2.737, 9.371, 21.649], [6.882, 9.17, 17.994], [5.464, 9.363, 21.857], [2.951, 2.43, 19.613], [7.034, 6.266, 17.709], [2.689, 4.111, 23.605], [9.24, 2.356, 23.248], [0.204, 5.857, 21.848], [9.904, 2.092, 18.927], [7.943, 7.611, 23.622], [6.574, 4.111, 22.148], [10.386, 4.107, 23.666], [4.06, 9.077, 14.14], [2.736, 2.358, 21.648], [9.835, 9.66, 18.927], [2.69, 7.612, 23.599], [6.67, 0.828, 15.816], [8.029, 9.155, 19.584], [9.902, 7.937, 16.565], [9.238, 5.856, 23.247], [2.372, 4.424, 15.335], [7.942, 4.109, 23.622], [7.992, 9.368, 21.666], [0.314, 3.889, 18.298], [10.39, 0.607, 23.669], [1.711, 9.3, 18.013], [6.578, 0.611, 22.151], [1.56, 7.631, 20.014], [5.463, 2.36, 21.858], [6.573, 7.611, 22.148], [1.795, 2.31, 17.844], [4.117, 5.798, 15.359], [8.789, 1.65, 12.186], [8.398, 2.43, 15.962], [7.186, 2.464, 17.808], [4.054, 7.714, 19.62], [9.043, 6.544, 13.943], [8.726, 0.619, 14.219], [1.468, 4.044, 19.992], [1.115, 5.853, 18.033], [6.257, 4.974, 14.65], [7.801, 9.013, 14.956], [2.264, 6.856, 11.611], [1.3, 10.444, 15.83], [0.85, 5.81, 15.539], [8.207, 9.281, 11.413], [2.085, 2.307, 15.483], [10.156, 3.88, 16.38], [5.859, 0.594, 17.879], [7.441, 6.816, 15.516]]}, "run_times": ["melt and quench of 2 cells with the learned potential PET-MAD, 64 runs (163 atoms): 2,271 to 5,568 s each on 4 vCPUs (AMD EPYC, Intel Xeon).", "r²SCAN relaxation in VASP, 127 runs (163 atoms): 936 to 10,244 s each on 16 vCPUs (AMD EPYC, Intel Xeon).", "HSE06 single point in VASP, 4 runs (163 atoms): 1,462 to 2,427 s each on 16 vCPUs (AMD EPYC, Intel Xeon)."]}